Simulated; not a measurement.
{"formula": "MgTeO4", "space_group": "Pnc2", "property": "electric field gradients and quadrupole couplings", "method": {"name": "r²SCAN", "program": "dft", "known_error": "In our tests on 74 crystals, 83 quadrupole couplings of various elements lay typically 10% from the measured ones, and within 25% four times in five, though small ones can be far off."}, "notes": ["The gradients are for atoms at rest. Vzz is the tensor's principal value of largest size. A coupling is the size of eQVzz/h, for the isotope's tabulated quadrupole moment Q (Stone, IAEA, INDC(NDS)-0833, 2021). A site's number counts its element's sites in the structure's order.", "Spin–orbit coupling is left out, which can move the gradients at and beside Te. In our tests it moved some heavy elements' by next to nothing, and Bi's in Bi₂Se₃ by over half.", "The remaining notes are on the crystal's structure and ground state.", "The gap in r²SCAN is typically 20 to 30% too narrow, by our tests."], "values": {"sites": {"Mg": {"Vzz_1e21_V_per_m2": -1.17, "asymmetry": 0.16, "Vzz_axis": "at 39° to its shortest bond (to O)", "isotope": "25Mg", "quadrupole_coupling_size_MHz": 5.61, "highest_NQR_line_MHz": 1.67}, "Te": {"Vzz_1e21_V_per_m2": -28.2, "asymmetry": 0.03}, "O1": {"Vzz_1e21_V_per_m2": 15.6, "asymmetry": 0.25, "isotope": "17O", "quadrupole_coupling_size_MHz": 9.65, "highest_NQR_line_MHz": 2.86}, "O2": {"Vzz_1e21_V_per_m2": 12.9, "asymmetry": 0.71, "isotope": "17O", "quadrupole_coupling_size_MHz": 8.01, "highest_NQR_line_MHz": 2.22}}}, "structure": {"cell": {"a": 5.125, "b": 4.612, "c": 5.567}, "sites": [["Mg", "2a", 0, 0, 0], ["Te", "2b", 0.5, 0, 0.3198], ["O", "4c", 0.1936, 0.2079, 0.2857], ["O", "4c", 0.3392, 0.743, 0.5562]], "relaxed_in": "r²SCAN", "starting_structure": "a calculated one from the Open Quantum Materials Database"}, "ground_state": {"method": "r²SCAN", "program": "dft", "energy_above_hull_meV_per_atom": 21, "magnetic_order": "none"}, "notes_on_the_results": {"notes": ["The remaining notes are on the crystal's structure and ground state.", "The crystal lies 21 meV per atom above another structure of this formula, one from the Materials Project in space group P2/c."]}, "run_times": {"this_property": ["r²SCAN single point with electric field gradients (12 atoms, 300 k-points): 17 s on 4 vCPUs (AMD EPYC)."]}}